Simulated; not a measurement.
{"formula": "NaMnF3", "space_group": "Pnma", "property": "the elastic constants, and the bulk, shear and Young's moduli", "method": {"name": "small strains, starting from the crystal as relaxed in OFR2", "program": "VASP 6.6.1", "run_in": "OFR2", "as_run": ["VASP strained the relaxed crystal, in OFR2."], "in_general": "The cell is strained slightly along each independent direction, its atoms are relaxed, and the elastic constants are read from the stresses, in the ground state's own method and magnetic order. The moduli are Hill's means for a dense polycrystal at 0 K. They say how a perfect crystal gives at first, and nothing of when it yields or breaks. Our DFT code, VASP or ABINIT gives the forces and stresses, and our own scripts fit the constants to them. Outside our DFT code they also relax the atoms, and they correct VASP's stress for its cutoff."}, "notes": ["VASP strained the relaxed crystal, in OFR2."], "caution": "Some of these results are doubtful; see the notes after them.", "structure": {"cell": {"a": 5.723, "b": 7.904, "c": 5.458}, "sites": [["Na", "4c", 0.0627, 0.25, 0.5193], ["Mn", "4a", 0, 0, 0], ["F", "4c", 0.4465, 0.25, 0.3783], ["F", "8d", 0.1969, 0.564, 0.3083]], "relaxed_in": "OFR2", "starting_structure": "a measured one from the Crystallography Open Database"}, "values": {"bulk_modulus_in_GPa": null, "shear_modulus_in_GPa": null, "Young's_modulus_in_GPa": null}, "notes_on_the_results": {"notes": ["Stiffness: no reliable result. A strained cell lies 0.4 meV per atom lower than it would if its stress were linear in the strain, so the stresses give no reliable elastic constants. That can happen where a strain lets an open shell's orbitals or spins settle into another state, or where the crystal is near an instability.", "A linear fit to the stresses all the same gives, in GPa, C₁₁ = 126, C₁₂ = 48.3, C₁₃ = 59.2, C₂₂ = 104, C₂₃ = 44.3, C₃₃ = 103, C₄₄ = 20.1, C₅₅ = 30.7, C₆₆ = 26.7 (atoms relaxed under strains of about 1%, x along a and y in the plane of a and b). Hill's mean of those gives a bulk modulus of 70.0 GPa and a shear modulus of 27.1 GPa. These numbers may be far off, and don't count as results."]}, "run_times": {"this_calculation": ["The learned potential PET-OMat, finite-difference Hessian to precondition DFT's relaxation, 7 runs (20 atoms): 14 to 16 s each on 4 vCPUs (AMD EPYC), summing to 1.8 min.", "VASP, OFR2 relaxation in a fixed cell for the elastic constants, 7 runs (20 atoms, 72 k-points, spin-polarised): from 7.3 min (2 steps) to 26 min (3 steps) on 32 vCPUs, summing to 1.8 h.", "Together these used 59 vCPU-hours."]}}